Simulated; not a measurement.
{"formula": "La4SbAsS2", "space_group": "P2/m", "property": "relaxed structure and formation energy", "method": {"name": "r²SCAN+rVV10", "program": "dft"}, "notes": ["A learned potential took the relaxation's first steps, and DFT finished it. No distortion of lower symmetry was looked for, except any that an order of spins or orbitals brings, so the crystal may be unstable against one.", "The values with spin–orbit coupling rest on a further run, with no atom moved. All the others leave it out.", "The hull is built from a list of measured and predicted phases of these elements, in the same method. Most of those were relaxed by a learned potential and then loosely by DFT, which in a few left the potential's cell as it was.", "The states at the Fermi level are averaged over about 0.1 eV.", "A label such as La1 counts that element's sites, in the structure's order.", "Our list of phases has no other structure of this formula, so none was compared."], "structure": {"cell": {"a": 7.433, "b": 4.337, "c": 7.537, "beta": 109.57}, "sites": [["La", "2m", 0.2571, 0, 0.7436], ["La", "2n", 0.2645, 0.5, 0.264], ["Sb", "1a", 0, 0, 0], ["As", "1f", 0, 0.5, 0.5], ["S", "1e", 0.5, 0.5, 0], ["S", "1g", 0.5, 0, 0.5]], "relaxed_in": "r²SCAN+rVV10", "before_relaxation": {"source": "a calculated one from the Alexandria database", "space_group": "P2/m", "cell": {"a": 7.465, "b": 4.35, "c": 7.549, "beta": 109.65}, "sites": [["La", "2m", 0.2582, 0, 0.7437], ["La", "2n", 0.2659, 0.5, 0.2645], ["Sb", "1a", 0, 0, 0], ["As", "1f", 0, 0.5, 0.5], ["S", "1e", 0.5, 0.5, 0], ["S", "1g", 0.5, 0, 0.5]]}}, "values": {"formation_energy_eV_per_atom": -2.052, "energy_above_hull_meV_per_atom": 34, "cohesive_energy_eV_per_atom": 5.67, "band_gap_eV": 0.0, "states_at_fermi_level_per_eV_per_atom": 0.4, "unenhanced_sommerfeld_coefficient_mJ_per_K2_per_mol_of_atoms": 0.93, "density_g_per_cm3": 5.92, "volume_Å3_per_atom": 28.62, "magnetic_order": "none", "formation_energy_with_spin_orbit_eV_per_atom": -2.054, "band_gap_with_spin_orbit_eV": 0.0, "states_at_fermi_level_with_spin_orbit_per_eV_per_atom": 0.4, "dimensions_of_bonding": 3, "is_polar": false, "nearest_neighbours_Å": {"La–S": 2.97, "La–As": 3.06, "La–Sb": 3.14}, "neighbours": {"La1": "3 S (1 at 2.98 and 2 at 3.06 Å), 2 As at 3.06 Å and 1 Sb at 3.14 Å", "La2": "3 S (2 at 2.97 and 1 at 3.06 Å), 1 As at 3.06 Å and 2 Sb at 3.15 Å [LaS₃As, with angles of 91, 92, 94 and 175°]", "Sb": "6 La (2 at 3.14 and 4 at 3.15 Å) [octahedron]", "As": "6 La at 3.06 Å", "S1": "6 La at 3.06 Å", "S2": "6 La (4 at 2.97 and 2 at 2.98 Å)"}, "lowest_mixture_of_other_formulas": [{"formula": "La3AsS2", "space_group": "Immm", "share_of_atoms": 0.75, "formation_energy_eV_per_atom": -2.275, "structure_is_from": "Alexandria"}, {"formula": "LaSb", "space_group": "Fm-3m", "share_of_atoms": 0.25, "formation_energy_eV_per_atom": -1.52, "structure_is_from": "the Materials Project"}], "energy_above_that_mixture_meV_per_atom": 34}, "notes_on_the_results": {"notes": ["Through its 2 As and 3 S, La1 shares edges with 8 La, and corners with 9 La (La–As/S–La 93 to 180°). Through its 1 As and 3 S, La2 shares edges with 5 La, and corners with 10 La (La–S/As–La 93 to 180°). That count leaves out Sb.", "The formation energy is relative to double hcp La, rhombohedral Sb, grey As and orthorhombic S₈.", "No lower state came from starting with parallel spins."], "on_the_method": {"known_error": "On compounds with a large volume per atom in our tests, it missed measured formation enthalpies by 0.06 eV per atom and volumes by 1.7% on average. Its competing phases and elements may have used any of our builds. Put on one zero, their energies agreed within 0.13 meV per atom in nine of ten, but about one magnetic run in fifty ended in another state."}}, "run_times": {"relaxation_and_ground_state": ["The learned potential PET-MAD, first guess at the structure, which DFT may not use (8 atoms): 11 s on 4 vCPUs (AMD EPYC).", "r²SCAN+rVV10 single point, 2 runs (8 atoms): 17 s (128 k-points, light settings) and 18 s (48 k-points, spin-polarised) on 4 vCPUs (AMD EPYC).", "r²SCAN+rVV10 single point, 3 runs (8 atoms): from 9 s (128 k-points, spin-polarised, light settings) to 11 s (384 k-points) on 16 vCPUs (AMD EPYC), summing to 31 s.", "r²SCAN+rVV10 relaxation (8 atoms, 168 k-points, 4 steps): 13 s on 16 vCPUs (AMD EPYC).", "r²SCAN+rVV10 single point with band energies (8 atoms, 224 k-points, bands at 297 k-points): 16 s on 16 vCPUs (AMD EPYC).", "r²SCAN+rVV10 single point with density of states (8 atoms, 80 k-points, 640-point k-mesh for the density of states): 12 s on 16 vCPUs (AMD EPYC).", "r²SCAN+rVV10+SOC single point with density of states (8 atoms, 80 k-points, 640-point k-mesh for the density of states): 42 s on 16 vCPUs (AMD EPYC).", "Together these used 33 vCPU-minutes."]}}